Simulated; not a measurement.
{"formula": "Rb2AgU3S8", "space_group": "Cm", "property": "effective masses", "method": {"name": "r²SCAN+rVV10 without spin–orbit coupling or phonons, as the bare bands' conductivity masses, averaged over each edge's carriers at 300 K", "program": "The DFT code and BoltzTraP2 26.3.1", "known_error": "We have no test on magnets or on f bands, whose masses depend strongly on the functional."}, "notes": ["A carrier's mass is the harmonic mean over directions.", "The distance to the next band is the least at one k-point, among the states within 0.1 eV of the edge.", "A density-of-states mass is that of one band with both spins which would hold as many carriers.", "The moments are held in their order, which a real crystal may have lost at 300 K. Another order, even of nearly the same energy, can halve or double a heavy mass.", "Values are capped at 50 mₑ. A heavier mass is only rough, and the interpolation's noise can make it far too light.", "In reality an actinide's 5f bands are much changed by spin–orbit coupling and by correlation, which are left out, so the figures for any edge that is made of them are only a rough guide.", "Coordinates of k are in the reciprocal axes of the conventional cell.", "The remaining notes are on the crystal's structure and ground state.", "A partly filled 5f shell has several states in r²SCAN, and a calculation can end in one that is up to 0.1 eV per atom above the lowest, with another gap and another ranking of the magnetic orders. An order of the 5f electrons can distort a crystal far more here than it really does: in our tests it strained a cubic one by 3.5%.", "The ground state's moments on uranium are the spins alone, without the orbital moments that spin–orbit coupling brings. The real moments on uranium, and their order, may be quite different, or they may vanish.", "r²SCAN puts the filled 5f levels of uranium too high and the empty ones too low, so the real gap may be much wider than r²SCAN's.", "With spin–orbit coupling a gap in r²SCAN+rVV10 is usually too narrow, so it needn't be nearer the real one than the gap without.", "r²SCAN+rVV10 can choose the wrong magnetic order, or give one to a crystal that really has none."], "caution": "Some of these results are doubtful; see the notes after them.", "values": {"electron_mass_mₑ": 1.3, "electron_masses_by_direction_mₑ": {"along a": 0.55, "along b": 2.2, "normal to the ab plane": "over 50"}, "electron_density_of_states_mass_mₑ": 1.9, "effective_density_of_conduction_states_at_300_K_per_cm3": 6.4e+19, "conduction_bottom_at": "zone-boundary point k = (1, 0, 0)", "distance_to_the_next_conduction_band_of_its_spin_eV": 0.03, "distance_to_the_conduction_bottom_of_the_other_spin_eV": 1.11, "hole_mass_mₑ": 2.6, "hole_masses_by_direction_mₑ": {"along a": 1.0, "along b": 5.5, "normal to the ab plane": "over 50"}, "hole_density_of_states_mass_mₑ": 2.9, "effective_density_of_valence_states_at_300_K_per_cm3": 1.2e+20, "valence_top_at": "zone-boundary point k = (1, 0, 0)", "distance_to_the_next_valence_band_of_its_spin_eV": 0.08, "distance_to_the_valence_top_of_the_other_spin_eV": 0.62}, "structure": {"cell": {"a": 13.798, "b": 7.918, "c": 8.101, "beta": 106.01}, "sites": [["Rb", "2a", 0, 0, 0], ["Rb", "2a", 0.3393, 0, 0.009], ["Ag", "2a", 0.4478, 0, 0.5295], ["U", "2a", 0.9171, 0, 0.4904], ["U", "4b", 0.1691, 0.2523, 0.4979], ["S", "2a", 0.113, 0, 0.6843], ["S", "2a", 0.211, 0, 0.3131], ["S", "2a", 0.6368, 0, 0.6961], ["S", "2a", 0.7231, 0, 0.3079], ["S", "4b", 0.3642, 0.2596, 0.6774], ["S", "4b", 0.4753, 0.2594, 0.3119]], "relaxed_in": "r²SCAN+rVV10", "starting_structure": "a calculated one from the Alexandria database"}, "ground_state": {"method": "r²SCAN+rVV10", "program": "dft", "energy_above_hull_meV_per_atom": 61, "magnetic_order": "ferromagnetic", "kind_of_order_is_decided_in_this_method": false}, "notes_on_the_results": {"notes": ["Spin–orbit coupling, which is left out, takes much of r²SCAN+rVV10's gap, so the real masses may be far from these, and even several times lighter.", "Electrons, whose edge lies at the zone-boundary point k = (1, 0, 0): 0.55 mₑ along a, 2.16 along b and 380 normal to the ab plane, with a harmonic mean of 1.31. Their density-of-states mass, that of one band with both spins which would hold as many carriers as all their valleys do, is 1.87 mₑ. At the edge's own wavevector, the next band of its spin lies 0.10 eV higher. Among the states within 0.1 eV of the edge, that vertical distance falls to about 0.03 eV. The other spin's edge lies about 1.11 eV higher.", "Holes, whose edge lies at the zone-boundary point k = (1, 0, 0): 1.03 mₑ along a, 5.51 along b and 660 normal to the ab plane, with a harmonic mean of 2.61. Their density-of-states mass, that of one band with both spins which would hold as many carriers as all their valleys do, is 2.86 mₑ. At the edge's own wavevector, the next band of its spin lies 0.15 eV lower. Among the states within 0.1 eV of the edge, that vertical distance falls to about 0.08 eV. The other spin's edge lies about 0.62 eV lower.", "The gap of these bands, 0.14 eV, is well under HSE06's, 1.11, so their edges may be other states than the real ones, or have other shapes.", "The remaining notes are on the crystal's structure and ground state.", "The crystal's relaxation moved far from the starting structure.", "The crystal's relaxation began in space group R3m with 14 atoms in the primitive cell, and didn't keep that symmetry.", "The magnetic order is undecided, since an order that lay near or below parallel spins in rougher runs has no final run on this structure."]}, "run_times": {"this_property": ["r²SCAN+rVV10 single point with band energies, 7 runs (14 atoms, 240 k-points, spin-polarised): from 38 s (bands at 61 k-points) to 7.2 min (bands at 320 k-points) on 16 vCPUs, summing to 20 min.", "BoltzTraP2, band interpolation and Boltzmann transport (14 atoms, 6 bands, 553 irreducible k-points): 19 s on 4 vCPUs (AMD EPYC).", "Together these used 5.2 vCPU-hours."]}}